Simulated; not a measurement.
{"formula": "Pb4ZrTi3O12", "space_group": "I4mm", "property": "point defect", "of": {"defect": "N on O's site", "site": ["O", "8d", 0.2482, 0, 0.8185]}, "method": {"name": "HSE06 supercell at one k-point, with the atoms held where r²SCAN left them after a search in PBEsol, and corrected for its size", "program": "VASP 6.6.1, with our DFT code for the band gap and the permittivities, and pydefect 0.10.1 for the correction", "known_error": "Only two deep acceptors' levels were checked, which were 0.06 and 0.13 eV deeper than measured."}, "notes": ["Charges from +1 to −1 were calculated, in a supercell of 80 atoms whose images lie 11.1 Å apart. There, at one mean-value k-point, away from Γ, VASP relaxed ten defect structures with PBEsol, and then, with r²SCAN, the best at each charge that the defect held. A relaxation stops, often at its first step in the second functional, once it is predicted to gain under 4 meV more in the first or 8 meV in the second, and that gain is counted. One that runs out of steps may have up to 50 meV left. The size correction (after Kumagai and Oba) uses a static permittivity of 20 to 99 by axis. Of three sites it is on the one that is lowest at a charge of −1, by 0.18 and 0.27 eV in PBEsol. Its other charges were started only there, and on another site its levels may differ. Of the five sites that O has, only three were calculated.", "Each charge's spin was chosen in PBEsol, at a k-point that splits degenerate levels, so a higher one may be the true one. Only the nearest neighbours are listed, so longer bonds may be left out.", "The remaining notes are on the crystal's structure and ground state.", "The gap in r²SCAN is typically 20 to 30% too narrow, by our tests."], "caution": "Some of these results are doubtful; see the notes after them.", "values": {"host_band_gap_eV": 3.33, "stable_charges": [1, 0, -1], "transition_levels": [{"charges": "+1/0", "above_valence_band_eV": 0.66, "below_conduction_band_eV": 2.67}, {"charges": "0/-1", "above_valence_band_eV": 0.69, "below_conduction_band_eV": 2.63}]}, "structure": {"cell": {"a": 7.869, "c": 8.669}, "sites": [["Pb", "8c", 0.241, 0.241, 0], ["Zr", "2a", 0, 0, 0.2853], ["Ti", "2a", 0, 0, 0.7703], ["Ti", "4b", 0, 0.5, 0.2744], ["O", "2a", 0, 0, 0.0594], ["O", "2a", 0, 0, 0.5675], ["O", "4b", 0, 0.5, 0.0734], ["O", "8d", 0.2482, 0, 0.8185], ["O", "8d", 0.2601, 0, 0.3261]], "relaxed_in": "r²SCAN", "starting_structure": "an ordered model of a disordered alloy, made by putting other elements into a structure from the Materials Project or the Crystallography Open Database and relaxing it with the learned potential PET-OMat"}, "ground_state": {"method": "r²SCAN", "program": "our DFT code", "energy_above_hull_meV_per_atom": 17, "magnetic_order": "none"}, "notes_on_the_results": {"notes": ["VASP then ran HSE06 on four of the defect's structures and on the perfect cell, with the atoms held. Those are the states that were stable in r²SCAN or might become so, and the hybrid hasn't tested any other charge. The valence-band top is the perfect cell's highest level, moved by r²SCAN's step from its k-point to the true top, and the gap of 3.3 eV is HSE06's by our DFT code. These values leave out spin–orbit coupling, which narrows the ground state's gap by 0.02 eV.", "As the Fermi level rises through the gap, the defect's charge goes from +1 to 0, then −1. (+1/0) lies 0.66 eV above the valence-band top and 2.67 eV below the conduction-band bottom. (0/−1) lies 0.69 eV above the valence-band top and 2.63 eV below the conduction-band bottom.", "Counting from the valence-band top, the study from r²SCAN's energies, in the same gap, has (+1/0) at 0.64 eV; (0/−1) at 0.73 eV.", "At a charge of −1, it has 2 Ti at 1.94 Å, where O had 2 Ti at 2.01 Å. At a charge of 0, with one unpaired electron and 59% of the atoms' spin on one N, it has 2 Ti at 2.04 Å, where O had 2 Ti at 2.01 Å. At a charge of +1, with two unpaired electrons and 68% of the atoms' spin on one N, it has 2 Ti at 2.14 Å, where O had 2 Ti at 2.01 Å.", "The charge 0 is stable by only 0.01 eV, which is within this method's error, so it may not be stable at all. In such a compound of Pb and Ti, HSE06's gap may be too wide as well as too narrow, and the levels' depths err with it."]}, "run_times": {"this_property": ["Our DFT code, r²SCAN single point (20 atoms, 32 k-points): 10 s on 4 vCPUs (AMD EPYC).", "Our DFT code, HSE06 single point (20 atoms, 32 k-points): 41 s on 16 vCPUs (AMD EPYC).", "Our DFT code, r²SCAN single point with band energies (20 atoms, 4×4×4 k-mesh, bands at 4 k-points): 15 s on 4 vCPUs (AMD EPYC).", "Our DFT code, r²SCAN DFPT Γ-point phonons, permittivity and Born charges with their ground state (20 atoms, 75 k-points, 75-point k-mesh for the density and further k-points of its own for the field's response): 69 s on 16 vCPUs (AMD EPYC).", "Our DFT code, r²SCAN DFPT Γ-point phonons with their ground state (20 atoms, 6×6×6 k-mesh): 2.3 min on 16 vCPUs (AMD EPYC).", "pydefect, finite-size charge corrections, 16 runs: 2 to 4 s each on 4 vCPUs, summing to 49 s.", "Its runs, timed or not, include those on the perfect crystal, and the semilocal search for the defect's structures."]}}